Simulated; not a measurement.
{"formula": "MgCd2S3", "space_group": "Cmc2_1", "property": "electric field gradients and quadrupole couplings", "method": {"name": "r²SCAN", "program": "dft", "known_error": "In our tests on 74 crystals, 83 quadrupole couplings of various elements lay typically 10% from the measured ones, and within 25% four times in five, though small ones can be far off."}, "notes": ["The gradients are for atoms at rest. Vzz is the tensor's principal value of largest size. A coupling is the size of eQVzz/h, for the isotope's tabulated quadrupole moment Q (Stone, IAEA, INDC(NDS)-0833, 2021). A site's number counts its element's sites in the structure's order.", "The remaining notes are on the crystal's structure and ground state.", "The gap in r²SCAN is typically 20 to 30% too narrow, by our tests."], "caution": "Some of these results are doubtful; see the notes after them.", "values": {"sites": {"Mg": {"Vzz_1e21_V_per_m2": -0.026, "asymmetry": 0.74, "Vzz_axis": "along a", "isotope": "25Mg", "quadrupole_coupling_size_MHz": 0.126, "highest_NQR_line_MHz": 0.035}, "Cd": {"Vzz_1e21_V_per_m2": 0.62, "asymmetry": 0.22}, "S1": {"Vzz_1e21_V_per_m2": -3.47, "asymmetry": 0.81, "isotope": "33S", "quadrupole_coupling_size_MHz": 5.83, "highest_NQR_line_MHz": 3.22}, "S2": {"Vzz_1e21_V_per_m2": -3.17, "asymmetry": 0.08, "isotope": "33S", "quadrupole_coupling_size_MHz": 5.33, "highest_NQR_line_MHz": 2.67}}}, "structure": {"cell": {"a": 12.341, "b": 7.125, "c": 6.669}, "sites": [["Mg", "4a", 0, 0.1645, 0], ["Cd", "8b", 0.1652, 0.3313, 0.4989], ["S", "4a", 0, 0.1559, 0.3675], ["S", "8b", 0.1617, 0.3289, 0.8817]], "relaxed_in": "r²SCAN", "starting_structure": "a calculated one from the Alexandria database"}, "ground_state": {"method": "r²SCAN", "program": "dft", "energy_above_hull_meV_per_atom": 8, "magnetic_order": "none"}, "notes_on_the_results": {"notes": ["Where the asymmetry is near 1, Vzz's sign and axis say little."]}, "run_times": {"this_property": ["r²SCAN single point with electric field gradients (12 atoms, 128 k-points): 19 s on 4 vCPUs (AMD EPYC)."]}}